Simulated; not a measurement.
{"formula": "Ca6Zn2In", "space_group": "Immm", "property": "electric field gradients and quadrupole couplings", "method": {"name": "r²SCAN", "program": "dft", "known_error": "These runs use the DFT code's usual PAW data, as the ground state did."}, "notes": ["The gradients are for atoms at rest. Vzz is the tensor's principal value of largest size. A coupling is the size of eQVzz/h, for the isotope's tabulated quadrupole moment Q (Stone, IAEA, INDC(NDS)-0833, 2021). A site's number counts its element's sites in the structure's order.", "Spin–orbit coupling is left out, which can move the gradients at and beside In. In our tests it moved some heavy elements' by next to nothing, and Bi's in Bi₂Se₃ by over half.", "The gradients are those of the magnetic state, whose order, uneven filling of the orbitals or slight distortion can give a site a gradient or an asymmetry that the structure's symmetry forbids. Where it makes a site's atoms differ, the largest is given. An NQR line leaves out the hyperfine field of that order, which would split it.", "The remaining notes are on the crystal's structure and ground state.", "r²SCAN can give a metal moments that are too large, or that the real one lacks, and can choose the wrong order."], "caution": "Some of these results are doubtful; see the notes after them.", "structure": {"cell": {"a": 9.973, "b": 10.333, "c": 10.984}, "sites": [["Ca", "8l", 0, 0.312, 0.2483], ["Ca", "8m", 0.1916, 0, 0.1647], ["Ca", "8n", 0.2824, 0.3198, 0], ["Zn", "4g", 0, 0.176, 0], ["Zn", "4i", 0, 0, 0.3829], ["In", "2b", 0, 0.5, 0.5], ["In", "2d", 0.5, 0, 0.5]], "relaxed_in": "r²SCAN", "starting_structure": "a calculated one from the Alexandria database"}, "values": {"sites": {"Ca1": {"Vzz_1e21_V_per_m2": 2.67, "asymmetry": 0.7, "isotope": "43Ca", "quadrupole_coupling_size_MHz": 2.64, "highest_NQR_line_MHz": 0.536}, "Ca2": {"Vzz_1e21_V_per_m2": -1.12, "asymmetry": 0.98, "isotope": "43Ca", "quadrupole_coupling_size_MHz": 1.11, "highest_NQR_line_MHz": 0.212}, "Ca3": {"Vzz_1e21_V_per_m2": -2.21, "asymmetry": 0.59, "isotope": "43Ca", "quadrupole_coupling_size_MHz": 2.18, "highest_NQR_line_MHz": 0.449}, "Zn1": {"Vzz_1e21_V_per_m2": -2.95, "asymmetry": 0.11, "isotope": "67Zn", "quadrupole_coupling_size_MHz": 8.7, "highest_NQR_line_MHz": 2.6}, "Zn2": {"Vzz_1e21_V_per_m2": 2.38, "asymmetry": 0.02, "isotope": "67Zn", "quadrupole_coupling_size_MHz": 7.03, "highest_NQR_line_MHz": 2.11}, "In1": {"Vzz_1e21_V_per_m2": -6.95, "asymmetry": 0.17, "Vzz_axis": "along c", "isotope": "115In", "quadrupole_coupling_size_MHz": 130, "highest_NQR_line_MHz": 21.6}, "In2": {"Vzz_1e21_V_per_m2": 3.59, "asymmetry": 0.52, "Vzz_axis": "along b (towards a neighbouring Zn)", "isotope": "115In", "quadrupole_coupling_size_MHz": 67.0, "highest_NQR_line_MHz": 10.9}}}, "ground_state": {"method": "r²SCAN", "program": "dft", "energy_above_hull_meV_per_atom": 18, "magnetic_order": "ferromagnetic", "kind_of_order_is_decided_in_this_method": false}, "notes_on_the_results": {"notes": ["At Ca1, Ca2, Ca3, Zn1 and Zn2, a coarser mesh of k-points may change the gradient by up to a quarter, or by 0.04 × 10²¹ V/m² where it is small.", "Where the asymmetry is near 1, Vzz's sign and axis say little.", "The remaining notes are on the crystal's structure and ground state.", "The magnetic order is undecided, since no order with opposed spins was tried."]}, "run_times": {"this_property": ["r²SCAN single point with electric field gradients (18 atoms, 7×7×7 k-mesh, spin-polarised): 4.8 min on 16 vCPUs (Intel Xeon).", "r²SCAN single point with electric field gradients on a coarser k-mesh as a check (18 atoms, 192 k-points, spin-polarised): 2.5 min on 16 vCPUs (Intel Xeon).", "Together these used 1.9 vCPU-hours."]}}